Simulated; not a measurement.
{"formula": "C12H10Cl2N2S2", "space_group": "P2_1/c", "property": "orbital make-up of the electronic states", "method": {"name": "r²SCAN+rVV10, with Löwdin's projections of the states", "program": "our DFT code", "known_error": "In our tests on 61 crystals, our DFT code and VASP agreed within 0.05 eV on a centre and 1 point on a share nine times in ten, but another choice of orbitals often changes a share by 10 to 60% of itself, and typically moves a centre by 0.1 eV, or by 0.3 for an early metal's d and 0.7 for a metal's p."}, "notes": ["Our DFT code projects the states on free atoms' orbitals, made orthogonal by Löwdin's method, and our own script averages over energy, so counts and shares are approximate.", "A shell's centre is the mean energy of the middle 80% of its filled states, over all its element's atoms, and its marks are the means around their 10% and 90% points. Its count includes its share of the bonds, so a formally empty shell has one too.", "What a shell has below the lowest energy that is counted, as in the 2s bands of N, O and F, is left out, so its count can be short.", "Energies are from the valence-band top, and states are counted down to −12 eV. A shell may have gaps between its marks, so its centre is a mean and needn't be a level. Weight in a distant band can pull a mark far out, and the centre too.", "The shares of the highest filled and the lowest empty state are means over any states that are degenerate with them. Those within 0.3 eV can differ, since a flatter band nearby can outweigh that state.", "The rest of the states lies in shells that aren't named, such as most elements' outer s, or in no orbital, as between the atoms.", "The remaining notes are on the crystal's structure and ground state.", "In a crystal of molecules, the gap in r²SCAN+rVV10 was typically 35 to 45% narrower than by G₀W₀ in our tests."], "structure": {"cell": {"a": 14.436, "b": 4.704, "c": 10.497, "beta": 108.66}, "sites": [["C", "4e", 0.0015, 0.0824, 0.4379], ["C", "4e", 0.1355, 0.7362, 0.2345], ["C", "4e", 0.2222, 0.596, 0.792], ["C", "4e", 0.2843, 0.5935, 0.9224], ["C", "4e", 0.3602, 0.2319, 0.3262], ["C", "4e", 0.364, 0.0945, 0.4427], ["H", "4e", 0.0088, 0.5681, 0.8614], ["H", "4e", 0.0661, 0.2206, 0.4678], ["H", "4e", 0.1173, 0.5874, 0.304], ["H", "4e", 0.2726, 0.7249, 1.0006], ["H", "4e", 0.4216, 0.1267, 0.5369], ["N", "4e", 0.084, 0.74, 0.6112], ["S", "4e", 0.261, 0.1359, 0.1915], ["Cl", "4e", 0.4408, 0.0204, 0.8057]], "relaxed_in": "r²SCAN+rVV10", "starting_structure": "a measured one from the Crystallography Open Database"}, "values": {"filled_shells": {"C 2p": {"electrons_per_atom": 2.7, "centre_eV": -5.1, "lower_mark_eV": -9.1, "upper_mark_eV": -1.1}, "H 1s": {"electrons_per_atom": 0.7, "centre_eV": -5.83, "lower_mark_eV": -9.5, "upper_mark_eV": -1.7}, "N 2p": {"electrons_per_atom": 3.6, "centre_eV": -3.12, "lower_mark_eV": -8.2, "upper_mark_eV": -0.5}, "S 3p": {"electrons_per_atom": 3.7, "centre_eV": -3.53, "lower_mark_eV": -7.8, "upper_mark_eV": -1.2}, "Cl 3p": {"electrons_per_atom": 5.0, "centre_eV": -3.86, "lower_mark_eV": -7.4, "upper_mark_eV": -2.0}}, "shares_within_0.3_eV_of_the_valence_band_top_percent": {"C 2p": 66, "N 2p": 18, "Cl 3p": 12, "H 1s": 2, "the rest": 2}, "shares_within_0.3_eV_of_the_conduction_band_bottom_percent": {"C 2p": 59, "N 2p": 20, "S 3p": 11, "Cl 3p": 2, "H 1s": 2, "the rest": 6}, "shares_of_the_highest_filled_state_percent": {"C 2p": 68, "N 2p": 17, "Cl 3p": 10, "H 1s": 2, "the rest": 2}, "shares_of_the_lowest_empty_state_percent": {"C 2p": 60, "N 2p": 22, "S 3p": 9, "Cl 3p": 2, "H 1s": 1, "the rest": 6}}, "ground_state": {"method": "r²SCAN+rVV10", "program": "our DFT code", "energy_above_hull_meV_per_atom": 361, "magnetic_order": "none"}, "run_times": {"this_property": ["Our DFT code, r²SCAN+rVV10 single point with density of states (56 atoms, 54 k-points, 288-point k-mesh for the density of states): 1.9 min on 16 vCPUs (Intel Xeon)."]}}